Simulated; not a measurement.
{"formula": "NaAg2NiF6", "space_group": "P2_1/c", "property": "magnetic ground state among collinear orders", "method": {"name": "r²SCAN+U (U = 2.4 eV on Ni)", "program": "dft", "known_error": "On oxides and halides with a U in our tests, it told rightly whether a magnet has a net moment or is an antiferromagnet in 158 of 184, missed measured ordered moments by 0.3 μB on average, and gave an order to 10 of 11 that really have none. Its competing phases and elements may have used any of our builds. Put on one zero, their energies agreed within 0.13 meV per atom in nine of ten, but about one magnetic run in fifty ended in another state."}, "notes": ["The moments are spins alone, and a site's is that within a sphere whose radius is about 0.4 of its atom's shortest bond.", "A label such as F1 counts that element's sites, in the structure's order."], "caution": "Some of these results are doubtful; see the notes after them.", "structure": {"cell": {"a": 5.45, "b": 5.84, "c": 9.611, "beta": 123.62}, "sites": [["Na", "2a", 0, 0, 0], ["Ag", "4e", 0.2089, 0.0788, 0.732], ["Ni", "2d", 0.5, 0, 0.5], ["F", "4e", 0.1495, 0.1869, 0.4395], ["F", "4e", 0.2376, 0.7236, 0.414], ["F", "4e", 0.4156, 0.0759, 0.2695]], "relaxed_in": "r²SCAN+U (U = 2.4 eV on Ni)", "starting_structure": "a calculated one from the Alexandria database"}, "values": {"magnetic_order": "ferromagnetic", "kind_of_order_is_decided_in_this_method": false, "net_moment_μB_per_formula_unit": 3.0, "magnetisation_T": 0.27, "site_moments_μB": {"Ag": 0.32, "Ni": 1.76, "F1": 0.06, "F2": 0.07, "F3": 0.13}, "spin_polarisation_at_fermi_level_percent": -100, "whole_band_gap_of_the_insulating_spin_eV": 3.3, "list_of_orders": [{"order": "parallel spins", "energy_meV_per_magnetic_atom": 0}, {"order": "spins opposed in none of the Ni–Ni pairs at 5.45 Å and all at 5.62 Å", "energy_meV_per_magnetic_atom": 2.5}, {"order": "spins opposed in all of the Ni–Ni pairs at 5.45 Å and none at 5.62 Å", "energy_meV_per_magnetic_atom": 3.9}, {"order": "parallel spins on Ni with Ag opposed", "energy_meV_per_magnetic_atom": 5.4}]}, "ground_state": {"method": "r²SCAN+U", "program": "dft", "energy_above_hull_meV_per_atom": 30}, "notes_on_the_results": {"notes": ["By their coarse meshes of k-points, the list's energies can be several meV off.", "The polarisation is averaged over about 0.1 eV, and is negative since it favours the minority spin.", "The magnetic order is undecided, since the lowest states are too close to rank with confidence. One of them has a net moment of 1.0 μB per formula unit, and the values are for another.", "This is the lowest state found from 20 collinear starts. The list's distances and energies, per Ni, are from rougher runs with fewer k-points, on the structure relaxed from parallel spins. With the full k-points, and relaxed only where that promised a gain, the best other state lies 2.5 meV per Ni higher. The list leaves out further states, from +8.4 up.", "The electrons with a U may settle in several states, and this is the lowest that a search found in this cell.", "It is a half-metal, with its gap in the majority spin.", "The crystal comes out as a metal with its U, which suits insulators: a U favours moments, and an order of charges or orbitals that would open a gap can be missed."]}}